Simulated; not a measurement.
{"formula": "KInS2", "space_group": "C2/c", "property": "relaxed structure and ground state", "method": {"name": "vdW-DF2", "program": "VASP 6.6.1", "in_general": "The crystal is relaxed with density functional theory in VASP, a plane-wave PAW code, using vdW-DF2, a nonlocal van der Waals functional, with spin. DFT starts from a learned potential's guess (PET-MAD or PET-OMat) where that lies near the starting structure, and from the starting structure too where the guess goes far. A few collinear magnetic orders are tried wherever a moment survives, and the relaxation keeps the starting symmetry unless such an order lowers it. All this is at 0 K, for perfectly ordered crystals, without zero-point energy, spin–orbit coupling or a Hubbard U. VASP gives the energies, forces and stresses, and our own optimiser moves the atoms and the cell, with the stress corrected for the finite cutoff."}, "values": {"volume_Å3_per_atom": 30.21, "density_g_per_cm3": 3.0, "formation_energy_eV_per_atom": -1.067, "band_gap_eV": 1.63, "least_direct_gap_eV": 1.64, "magnetic_order": "none"}, "structure": {"cell": {"a": 11.348, "b": 11.346, "c": 15.294, "beta": 100.89}, "sites": [["K", "8f", 0.0346, 0.1891, 0.3807], ["K", "8f", 0.2161, 0.4403, 0.121], ["In", "8f", 0.0997, 0.1877, 0.6524], ["In", "8f", 0.1488, 0.436, 0.8484], ["S", "4e", 0, 0.4287, 0.25], ["S", "4e", 0, 0.9479, 0.25], ["S", "8f", 0.0489, 0.3135, 0.9518], ["S", "8f", 0.2007, 0.0635, 0.5499], ["S", "8f", 0.2401, 0.1887, 0.2487]], "relaxed_in": "vdW-DF2", "starting_structure": "a measured one from the Crystallography Open Database", "before_relaxation": {"space_group": "C2/c", "cell": {"a": 11.003, "b": 10.995, "c": 15.021, "beta": 100.6}, "sites": [["K", "8f", 0.0342, 0.1874, 0.384], ["K", "8f", 0.2168, 0.4382, 0.1165], ["In", "8f", 0.1004, 0.1885, 0.6552], ["In", "8f", 0.1478, 0.4361, 0.8448], ["S", "4e", 0, 0.4284, 0.25], ["S", "4e", 0, 0.9487, 0.25], ["S", "8f", 0.0485, 0.3129, 0.9464], ["S", "8f", 0.2017, 0.0643, 0.5557], ["S", "8f", 0.2403, 0.1879, 0.2494]]}}, "measured": ["Measured at an unlisted temperature: a = 11.003 Å, b = 10.995 Å, c = 15.021 Å and β = 100.60° (Eisenmann and Hofmann, Zeitschrift für Kristallographie 195, 318, 1991; COD 8104474). The relaxed volume is 8.3% larger. In the measured cell, the relaxed fractional coordinates put every atom within 0.09 Å of its measured place."], "notes_on_the_results": {"notes": ["Relaxed KInS₂: space group C2/c, 32 atoms in the primitive cell, 30.21 Å³ per atom, 3.00 g/cm³", "Neighbours: K1 has 6 S at 3.22 to 3.37 Å [distorted KS₆ trigonal prism]. K2 has 6 S at 3.24 to 3.45 Å [distorted KS₆ trigonal prism; 2 more S at 4.10 to 4.21 Å]. In1 and In2 have 4 S at 2.53 to 2.55 Å [InS₄ tetrahedron, angles 104 to 113°]. S1, S2 and S5 have 2 In at 2.55 Å (106° apart) and 4 K at 3.35 to 3.45 Å. S3 and S4 have 2 In at 2.53 to 2.54 Å (104 to 106° apart) and 2 K at 3.22 to 3.26 Å. The shortest K–K distance is 3.92 Å, K–In 3.96 Å and In–In 3.98 Å.", "Formation energy: −1.067 eV per atom, from bcc K (space group Im-3m), tetragonal In (space group I4/mmm) and orthorhombic S₈ (space group Fddd).", "Magnetism: no moments survive from a start with parallel spins.", "Band gap (vdW-DF2): 1.63 eV, indirect, from a point near k = (0.2, 0.2, −0.13) to Γ. At their nearest, the two edges' k-points lie 0.16 Å⁻¹ apart. The least direct gap is 1.64 eV, at Γ. Here k is in the reciprocal axes of the conventional cell."]}, "run_times": {"this_calculation": ["The learned potential PET-MAD, first guess at the structure, which DFT may not use (32 atoms): 13 s on 4 vCPUs (AMD EPYC).", "VASP, vdW-DF2 single point, 2 runs (32 atoms): 4.5 min (9 k-points, spin-polarised, light settings) and 5.4 min (24 k-points) on 32 vCPUs (AMD EPYC).", "The learned potential PET-OMat, finite-difference Hessian to precondition DFT's relaxation (32 atoms): 12 s on 4 vCPUs (Intel Xeon).", "VASP, vdW-DF2 relaxation (32 atoms, 9 k-points, 5 steps): 14 min on 32 vCPUs (Intel Xeon).", "VASP, vdW-DF2 single point with band energies (32 atoms, 12 k-points, bands at 57 k-points): 23 min on 32 vCPUs (AMD EPYC).", "Together these used 25 vCPU-hours."]}}